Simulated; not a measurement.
{"step": "Ru(cyclo[CCHCHCHCHCH])(chd)* → Ru(chd)* + cyclo[CCHCHCHCHCH]*", "abbreviations": {"chd": "1,3-cyclohexadiene, C6H8"}, "face": "Ru(10-11)", "about": "Part of a network of reactions for the thermal atomic layer deposition of Ru on itself. The slab was cut from the crystal at rev-vdW-DF2's lattice (a = 2.711, c = 4.276 Å), and is 6.5 Å thick, with its lowest 50% of atoms held. In rev-vdW-DF2 its surface energy is 10% above that of the lowest face that was tried, (0001). In rev-vdW-DF2's tests of this slab with Cl, CO and an adatom, a finer k-mesh than the energies' moved an energy of adsorption by up to 0.02 eV (1.0%), a wider cell (where the site was the same) by 0.008 eV (0.4%), and more held layers by 0.09 eV (4.8%), where the percentages are of those energies' mean size.", "method": "Plane-wave PAW DFT in our DFT code. rev-vdW-DF2 made the structures and vibrations, from starts that learned potentials proposed, and r²SCAN+rVV10, optB88-vdW and RPBE are single points on those structures. optB88-vdW is close kin to rev-vdW-DF2, so their agreement shows little, and RPBE has no dispersion, so it binds large fragments too weakly. A star marks what is adsorbed. Each fragment is alone in its cell on a clean face, where a film that grows is crowded and rough. Energies are electronic, with no zero-point energy unless they say so. The slab is Ru96, with its lowest 48 atoms held, in a cell of 1.59 nm² by 25 Å, with a dipole correction. Its k-mesh is 2×2 shifted for structures and 2×2 shifted for energies, which are extrapolated from a Gaussian smearing of 0.2 eV. Each energy had a search for lower electronic states. rev-vdW-DF2's also tested for a magnet, and the other methods have spin only where it found one. Wavenumbers are with the slab held still, so by the reduced mass the stretch of a bond to one of its atoms is too low, by up to about half where that atom is much the lighter. Reactants and products are each at their lowest found, and apart, from runs that aren't among those timed here. Atoms count as bonded within 1.22 times the sum of their covalent radii plus 0.1 Å, and hollows of different stacking aren't told apart.", "search": "The learned potential PET-MAD began 32 scans, and refined the lowest, which it also tried at 24 other places. Another learned potential climbed from 32 copies of the lowest tops. DFT tried 3 of the lowest paths, and a lower one may exist. Moves between sites and conformers are taken to be faster than the step. One calculator jumped between all these structures, which is the likely cause of any warning on its trajectory's energy.", "known_errors": ["Against 15 barriers of small molecules on Ru, Rh, Ir and NiAl, derived from measurements (three are those of functionals that match molecular beams, one of them RPBE), the mean absolute error was 0.41 eV (46% of the mean size) in rev-vdW-DF2, 0.50 (55%) in r²SCAN+rVV10, 0.35 (39%) in optB88-vdW and 0.16 (18%) in RPBE. On average rev-vdW-DF2 put the 7 from the gas 0.56 eV (77%) too low, the 5 splittings on the surface 0.29 eV (31%) too low and the 3 recombinations 0.28 eV (22%) too high. In rev-vdW-DF2, 29 differences between them of over 0.2 eV (0.87 on average) were 58% off, and 86% had the right sign. So rev-vdW-DF2 missed our pass mark (0.2 eV and 25%, with differences under 50% off and 85% right in sign). RPBE met it. Trends between faces are barely tested. No measured case had a halogen, a precursor or a large ligand, or was on Mo or a silicide.", "In all 26 whole reactions that were checked against tabulated enthalpies (of metal halides, carbonyls and RuO₄), all four methods put the way from the gaseous precursor to the film too far uphill, by a mean 1.6 to 1.9 eV a molecule (47% to 57% of the mean size). Their spread doesn't show this error, and how it's shared among the steps is unknown.", "A random 162 steps were searched again on PET-MAD alone, about three times as hard and from another seed. In rev-vdW-DF2 its top was over 0.1 eV lower (about 14% of a typical barrier) in 24, and that much higher in 11. Only 10 of the lower ones were converged saddles that lead to the products, and those were at most 0.5 eV lower.", "As a test of the program alone, VASP made r²SCAN+rVV10 single points on the same structures for 1099 steps of smaller fragments without spin. Its barriers differed from our DFT code's by a mean 0.004 eV (0.6% of their mean size), and by at most 0.03."], "outcome": "The top is a saddle that was converged on DFT's forces, with a negative curvature along its mode. DFT relaxations from its two sides gave the structures before and after it. Those could stop at 0.05 eV/Å, so either may be a shelf and no true minimum.", "top_above_the_reactants_eV": {"rev-vdW-DF2": 0.66, "r²SCAN+rVV10": 0.72, "optB88-vdW": 0.65, "RPBE": 0.63, "range": "0.09 eV, 14% of their mean size (0.07 eV without RPBE)"}, "reaction_energy_eV": {"rev-vdW-DF2": -0.2, "r²SCAN+rVV10": -0.26, "optB88-vdW": -0.17, "RPBE": -0.03, "range": "0.23 eV, 139% of their mean size (0.09 eV without RPBE)", "signs": "too near zero to tell"}, "rates": {"about": "By transition-state theory, at kT/h over the highest in free energy of the top and the two sides, with no tunnelling, diffusion or count of equivalent paths. Where two fragments meet, a constant is per site, and is to be multiplied by both coverages. The adsorbate's atoms vibrate harmonically on a rigid slab, with imaginary modes and those under 50 cm⁻¹ raised to that, which understates the entropy of what is loosely bound.", "°C": [200, 300, 400], "forward": {"rev-vdW-DF2_zero_point_change_to_the_top_eV": -0.03, "rev-vdW-DF2_prefactor_over_the_top_at_300_°C_per_s": "1.3e+13", "log10_rate_constant_per_s": {"rev-vdW-DF2": [6.4, 7.6, 8.4], "r²SCAN+rVV10": [5.7, 7.0, 8.0], "optB88-vdW": [6.5, 7.7, 8.6], "RPBE": [6.7, 7.9, 8.7], "range": [1.0, 0.9, 0.7], "range_without_RPBE": [0.8, 0.7, 0.6]}}, "backward": {"rev-vdW-DF2_zero_point_change_to_the_top_eV": 0.02, "rev-vdW-DF2_prefactor_over_the_top_at_300_°C_per_s": "2.3e+13", "log10_rate_constant_per_s": {"rev-vdW-DF2": [4.0, 5.6, 6.8], "r²SCAN+rVV10": [2.7, 4.6, 5.9], "optB88-vdW": [4.4, 6.0, 7.1], "RPBE": [6.1, 7.4, 8.3], "range": [3.4, 2.8, 2.4], "range_without_RPBE": [1.7, 1.4, 1.2]}}}, "in_rev-vdW-DF2": {"apart": {"Ru(cyclo[CCHCHCHCHCH])(chd)*": "Ru to 4 Ru; C to 1 Ru (×7)", "Ru(chd)*": "Ru to 5 Ru; C to 1 Ru (×3)", "cyclo[CCHCHCHCHCH]*": "C to 2 Ru (×2); C to 1 Ru (×4)"}, "along_the_path": {"before": {"eV_against_the_top_on_the_structures_mesh": -0.53, "parting_Ru1–C16_Å": 2.1, "bonded": "Ru to 4 Ru; C to 1 Ru (×5); C to 2 Ru"}, "top": {"eV_against_the_top_on_the_structures_mesh": 0.0, "parting_Ru1–C16_Å": 2.44, "bonded": "Ru to 4 Ru; C to 2 Ru (×2); C to 1 Ru (×4)"}, "after": {"eV_against_the_top_on_the_structures_mesh": -0.4, "parting_Ru1–C16_Å": 3.38, "bonded": "Ru to 4 Ru; C to 3 Ru; C to 1 Ru (×4); C to 2 Ru"}}, "at_the_top": {"bonds_to_the_slab_Å": {"Ru1–Ru(s)": [2.43, 2.56, 2.81, 2.89], "C16–Ru(s)": [2.16, 2.41], "C17–Ru(s)": [2.18], "C19–Ru(s)": [2.34, 2.52], "C21–Ru(s)": [2.39], "C23–Ru(s)": [2.24], "C25–Ru(s)": [2.16]}, "own_bonds_Å": {"Ru1–C2": 2.18, "Ru1–C4": 2.18, "C2–C4": 1.43, "Ru1–C6": 2.25, "C4–C6": 1.43, "C6–C8": 1.52, "C8–C11": 1.54, "Ru1–C14": 2.26, "C2–C14": 1.43, "C11–C14": 1.51, "Ru1–C16": 2.44, "C16–C17": 1.48, "C17–C19": 1.46, "C19–C21": 1.46, "C21–C23": 1.45, "C16–C25": 1.45, "C23–C25": 1.47}, "bader_charge_e": -0.57, "bader_charges_e": {"Ru1": 0.35, "C2": -0.1, "C4": -0.11, "C6": -0.11, "C8": 0.05, "C11": 0.05, "C14": -0.1, "C16": -0.29, "C17": -0.13, "C19": -0.14, "C21": -0.13, "C23": -0.13, "C25": -0.12}, "work_function_eV": {"clean": 5.2, "with_it": 4.24}, "d_band_centre_of_the_bonded_atoms_when_clean_eV": -1.38, "largest_move_of_a_slab_atom_Å": 0.16, "wavenumbers_cm-1": "30i 48 63 69 84 115 126 149 169 178 239 247 293 308 327 359 421 434 463 514 533 535 539 575 608 716 766 768 782 793 799 812 827 835 853 865 889 899 901 923 947 965 989 997 1059 1078 1099 1102 1122 1156 1187 1209 1234 1244 1295 1299 1305 1314 1348 1361 1381 1394 1405 1427 1435 2854 2854 2896 2912 2985 3001 3026 3037 3039 3048 3061 3077 3092", "structure_Å": "Ru1 0.00 0.00 1.76; C2 -0.60 -0.07 3.85; H3 -1.04 0.83 4.28; C4 0.82 -0.22 3.76; H5 1.49 0.57 4.10; C6 1.25 -1.37 3.04; H7 2.32 -1.43 2.80; C8 0.54 -2.69 3.27; H9 0.89 -3.10 4.24; H10 0.85 -3.41 2.49; C11 -0.98 -2.52 3.26; H12 -1.43 -3.05 2.40; H13 -1.44 -2.98 4.17; C14 -1.38 -1.07 3.20; H15 -2.46 -0.88 3.11; C16 -1.24 2.10 1.69; C17 -0.72 3.48 1.82; H18 0.26 3.62 2.29; C19 -1.62 4.64 1.89; H20 -1.20 5.55 2.33; C21 -3.06 4.46 2.01; H22 -3.61 5.20 2.59; C23 -3.58 3.10 2.00; H24 -4.51 2.92 2.56; C25 -2.67 1.96 1.86; H26 -3.07 0.99 2.20; Ru(s) 0.30 -2.09 -0.22; Ru(s) 2.01 -0.02 -0.21; Ru(s) 0.04 1.68 0.00; Ru(s) -1.81 -0.54 0.04; Ru(s) -2.61 2.00 -0.29; Ru(s) -0.81 4.16 -0.25; Ru(s) -2.87 5.86 0.08; Ru(s) -4.61 3.74 0.11"}}, "notes": ["Whatever has over nine atoms other than H is in a wider cell than the rest. Each energy is taken against its own cell's clean slab."], "doubts": ["Some of these results are doubtful; see the notes after them."], "notes_on_the_results": {"doubts": ["Ru(cyclo[CCHCHCHCHCH])(chd)* has a ring that lies on the slab, and holds its Ru by only one carbon, so it's well on the way to splitting.", "Ru(chd)* has a ring that lies on the slab, and holds its Ru by only one carbon, so it's well on the way to splitting."]}, "run_times": ["a search for a fragment's poses with the learned potential PET-MAD (122 atoms): 1,291 s on 16 vCPUs (AMD EPYC).", "a search for a step's saddles with the learned potential PET-MAD (122 atoms): 2,774 s on 16 vCPUs (AMD EPYC).", "rev-vdW-DF2 search for a saddle and its ends in our DFT code, with the learned potential PET-MAD choosing the steps, 2 runs (122 atoms): 1,242 to 2,808 s each on 16 vCPUs (AMD EPYC).", "rev-vdW-DF2 relaxation of a slab in our DFT code (96 atoms): 107 s on 16 vCPUs (Intel Xeon).", "rev-vdW-DF2 single point on a slab in our DFT code, with a search for lower electronic states, 3 runs (96 to 122 atoms): 45 to 1,357 s each on 16 vCPUs (AMD EPYC, Intel Xeon).", "r²SCAN+rVV10 single point on a slab in our DFT code, with a search for lower electronic states, 2 runs (96 to 122 atoms): 422 to 439 s each on 16 vCPUs (Intel Xeon).", "optB88-vdW single point on a slab in our DFT code, with a search for lower electronic states, 2 runs (96 to 122 atoms): 58 to 77 s each on 16 vCPUs (AMD EPYC).", "RPBE single point on a slab in our DFT code, with a search for lower electronic states, 2 runs (96 to 122 atoms): 39 to 53 s each on 16 vCPUs (AMD EPYC).", "searches for saddles and their ends with a learned potential, and not DFT (122 atoms): 22 s on one shared H100.", "rev-vdW-DF2 force constants of an adsorbate by finite differences in our DFT code, 5 runs (122 atoms): 1,130 to 3,053 s each on 16 vCPUs (AMD EPYC, Intel Xeon)."]}